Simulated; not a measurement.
{"formula": "CaAl2As2O7", "space_group": "R32", "property": "surface energy and band edges", "of": {"face": "(0 0 0 1)", "termination": "half a plane of Ca, with 3 O at 1.49 Å beneath it as cut"}, "method": {"name": "r²SCAN on a slab, with HSE06 for the band edges that are marked so", "program": "dft", "known_error": "In our tests on ten faces, ionisation energies were on average 0.4 eV off in HSE06 and 0.8 in r²SCAN, and up to 1.1 and 1.7 too low (MgO), and seven faces' affinities 0.3 and 0.4 eV off on average, and up to 0.9 and 1.2; the surface energy is untested."}, "notes": ["The band edges are the crystal's own, and leave out the face's states in the gap.", "The cut leaves half of one plane on each side, and a face that ends in a whole plane can have very different values.", "The cut breaks 13.3 Ca–O (2.44 Å) bonds per nm², for the two new faces together.", "The slab is bare and stoichiometric. A learned potential (PET-OMat) chose its cut and starting positions, from which r²SCAN relaxed it, with its middle held. A reconstruction may have been missed.", "The remaining notes are on the crystal's structure and ground state.", "The gap in r²SCAN is typically 20 to 30% too narrow, by our tests."], "structure": {"cell": {"a": 5.112, "c": 22.973}, "sites": [["Ca", "3a", 0, 0, 0], ["Al", "6c", 0, 0, 0.4262], ["As", "6c", 0, 0, 0.2293], ["O", "3b", 0, 0, 0.5], ["O", "18f", 0.0134, 0.3859, 0.9352]], "relaxed_in": "r²SCAN", "starting_structure": "a calculated one from the Open Quantum Materials Database", "slab": {"atoms": 72, "thickness_A": 23.0, "surface_cell": {"a": 5.11, "b": 8.85, "gamma": 90.0}}}, "values": {"surface_energy_J_per_m2": 0.84, "ionisation_energy_eV": 5.52, "electron_affinity_eV": 0.83, "ionisation_energy_hse06_eV": 6.07, "electron_affinity_hse06_eV": 0.54, "gap_at_face_eV": 4.37, "filled_surface_states_above_valence_top_eV": 0.32, "tensile_surface_stress_averaged_over_directions_N_per_m": -2.7, "outer_atoms_move_out_from_slab_middle_A": {"Ca": -0.86}}, "ground_state": {"method": "r²SCAN", "program": "dft", "energy_above_hull_meV_per_atom": 18, "magnetic_order": "none"}, "run_times": {"this_property": ["The learned potential PET-OMat, first guess at the structure, which DFT may not use (12 atoms): 8 s on 4 vCPUs (Intel Xeon).", "The learned potential PET-OMat, screening and relaxations of candidate slabs, 4 runs (at most 128 atoms): from 2.7 min (1 face) to 14 min (13 faces) on 16 vCPUs (AMD EPYC), summing to 23 min.", "r²SCAN single point, 12 runs: from 14 s (72 atoms, 3 k-points, cell with vacuum) to 5.6 min (120 atoms, 42 k-points, cell with vacuum) on 16 vCPUs, summing to 13 min.", "r²SCAN single point, 4 runs: from 13 s (12 atoms, 84 k-points) to 49 s (36 atoms, 6 k-points, cell with vacuum) on 4 vCPUs, summing to 2.2 min.", "r²SCAN single point, 4 runs: from 10 s (12 atoms, 90 k-points) to 55 s (48 atoms, 12 k-points, cell with vacuum) on 4 vCPUs, summing to 1.9 min.", "r²SCAN relaxation in a fixed cell (48 atoms, 8 k-points, cell with vacuum, 6 steps): 23 s on 16 vCPUs (AMD EPYC).", "r²SCAN relaxation in a fixed cell, 5 runs (8 k-points, cell with vacuum): from 26 s (36 atoms, 6 steps) to 95 s (120 atoms, 7 steps) on 16 vCPUs, summing to 3.8 min.", "r²SCAN single point with band energies, 3 runs (cell with vacuum): from 48 s (60 atoms, 12 k-points, bands at 18 k-points) to 3.2 min (120 atoms, 8 k-points, bands at 18 k-points) on 16 vCPUs (AMD EPYC), summing to 4.9 min.", "r²SCAN single point with band energies, 2 runs (12 atoms, bands at 1 k-point): 3 s (49 k-points) and 4 s (32 k-points) on 4 vCPUs (AMD EPYC).", "HSE06 single point with band energies (12 atoms, 32 k-points, bands at 2 k-points): 16 s on 16 vCPUs (AMD EPYC).", "HSE06 single point, 3 runs (cell with vacuum): from 54 s (36 atoms, 6 k-points) to 76 s (72 atoms, 3 k-points) on 16 vCPUs (AMD EPYC), summing to 3.2 min.", "Together these used 13 vCPU-hours.", "These runs were for 5 cuts of its faces together."]}}